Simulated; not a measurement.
{"formula": "K4P2O6·4H2O", "space_group": "Cc", "property": "spin–orbit splittings at the band edges", "method": {"name": "r²SCAN with spin–orbit coupling", "program": "dft", "known_error": "In our tests on 11 semiconductors with no atom heavier than tellurium, r²SCAN's split-off energies were typically 5% under the measured ones (in Carrier and Wei, arXiv:cond-mat/0403409), while its gaps are usually too narrow, and its spin splittings have had only one test against measurement (Sakano et al., arXiv:1205.3005)."}, "notes": ["The bands, and so the gap, were made self-consistent with spin–orbit coupling, with no atom moved.", "Coordinates of k are in the reciprocal axes of the conventional cell.", "The remaining notes are on the crystal's structure and ground state.", "The gap in r²SCAN is typically 20 to 30% too narrow, by our tests."], "values": {"r²SCAN_gap_without_the_coupling_eV": 5.09, "r²SCAN_gap_with_the_coupling_eV": 5.09, "valence_top_at": "zone-boundary point k = (0.5, 0.5, −0.5)", "conduction_bottom_at": "Γ", "valence_spin_splitting_meV": 0, "valence_spin_splitting_coefficient_α_eV_Å": "under 0.05", "conduction_spin_splitting_meV": 0, "conduction_spin_splitting_coefficient_α_eV_Å": "under 0.05"}, "structure": {"cell": {"a": 8.094, "b": 12.28, "c": 11.721, "beta": 92.13}, "sites": [["K", "4a", 0, 0.0326, 0], ["K", "4a", 0.0088, 0.3752, 0.0642], ["K", "4a", 0.2375, 0.387, 0.7418], ["K", "4a", 0.3688, 0.1938, 0.0368], ["H", "4a", 0.0543, 0.4633, 0.4099], ["H", "4a", 0.1242, 0.1734, 0.8315], ["H", "4a", 0.1442, 0.1961, 0.5091], ["H", "4a", 0.1813, 0.1608, 0.6365], ["H", "4a", 0.196, 0.3801, 0.3917], ["H", "4a", 0.3045, 0.3535, 0.219], ["H", "4a", 0.4577, 0.4213, 0.1933], ["H", "4a", 0.4697, 0.2583, 0.3596], ["P", "4a", 0.1419, 0.1703, 0.2897], ["P", "4a", 0.2857, 0.0194, 0.2854], ["O", "4a", 0.0162, 0.1592, 0.3838], ["O", "4a", 0.0637, 0.182, 0.1699], ["O", "4a", 0.0874, 0.2316, 0.8831], ["O", "4a", 0.1593, 0.0676, 0.7408], ["O", "4a", 0.1729, 0.4507, 0.4276], ["O", "4a", 0.1922, 0.2215, 0.5824], ["O", "4a", 0.2651, 0.2638, 0.3185], ["O", "4a", 0.3444, 0.0089, 0.9079], ["O", "4a", 0.3446, 0.4072, 0.1628], ["O", "4a", 0.4248, 0.0369, 0.2037]], "relaxed_in": "r²SCAN", "starting_structure": "a measured one from the Crystallography Open Database"}, "ground_state": {"method": "r²SCAN", "program": "dft", "energy_above_hull_meV_per_atom": 37, "magnetic_order": "none"}, "notes_on_the_results": {"notes": ["Without the coupling, neither edge is a threefold level that lies clear of the other bands, so no split-off energy is given.", "Spins at the valence edge: the band's two branches lie within 1 meV of each other. Near the zone-boundary point k = (0.5, 0.5, −0.5) they have no splitting that is linear in k, or one with a coefficient under 0.05 eV Å.", "Spins at the conduction edge: the band's two branches lie within 1 meV of each other. Near Γ they have no splitting that is linear in k, or one with a coefficient under 0.05 eV Å."]}, "run_times": {"this_property": ["r²SCAN+SOC single point with band energies (48 atoms, 18 k-points, with a search for the band edges over many further k-points): 2.3 min on 16 vCPUs (AMD EPYC)."]}}